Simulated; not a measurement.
{"formula": "Ru2Si", "space_group": "Pnma", "property": "lattice thermal conductivity", "of": {"temperature_K": 300}, "method": {"name": "the phonons' Boltzmann equation with three-phonon, four-phonon and isotope scattering but none by electrons, and wave-like tunnelling between branches, on forces from r²SCAN", "program": "The DFT code, phono3py 4.13 and FourPhonon 1.3, with our own scripts for the force constants", "known_error": "In our test on six metals, against the lattice's part in published calculations that have the electrons' scattering, three came within 15% and three were about 2 to 4 times too high, and four carbides and nitrides that we checked for their high values were 4 to 9 times too high."}, "notes": ["The conductivity is a mean over directions, for the perfect lattice as it is at 0 K, whether or not that survives to this temperature.", "The force constants were fitted to the forces in 118 randomly displaced supercells, without the long-range forces of Born charges, which need a gap.", "In r²SCAN the crystal has no gap, or one of under 0.1 eV. Heat that electrons carry, which is most of a good metal's, is left out, and so is their scattering of phonons. In our test, InAs, InSb and black phosphorus, whose calculated gaps are under 0.1 eV, came within 13% of their measured conductivities. Cu, TiC and θ-TaN came within 15% of the lattice's part in published calculations that have that scattering, but W was 4 times as high. Al was about 2 to 3.5 times as high as published even without it. TiN, HfN, TaC and NbC, which were checked for their high values, were 4 to 9 times as high as published lattice parts.", "The strongest bonds set the cubic forces' share, which says little of a loosely held atom.", "The carriers' medians are weighted by the heat that each mode carries, and that of the free path needn't be the product of the other two. These medians follow whichever modes still carry the heat, so more scattering can raise them.", "Branches are counted from the lowest at each wavevector.", "The phonons' mesh has 693 wavevectors, and a listed mode's share of the heat is that of all its equivalent wavevectors together. The modes nearest Γ also stand for the longer waves that the mesh misses, so their shares, and those of the lowest frequencies, depend on the mesh.", "Tunnelling between branches is in the conductivity, and is left out of the shares of the heat and of the medians. Tunnelling isn't calculated again for any figure in grains, with one isotope or without four-phonon scattering.", "The grains' walls are taken to scatter every phonon.", "The heat capacity and the diffusivity too are the vibrations' alone.", "The supercells' electrons are smeared by 0.2 eV, which weakens any anomaly that comes from the Fermi surface.", "Wavevectors q are in the reciprocal axes of the conventional cell."], "values": {"conductivity_W_per_m_K": 8.0, "conductivity_by_axis_W_per_m_K": {"a": 6.6, "b": 8.3, "c": 9.0}, "isotopically_pure_conductivity_W_per_m_K": 8.2, "conductivity_in_100_nm_grains_W_per_m_K": 5.5, "lattice_thermal_diffusivity_mm2_per_s": 2.8, "isochoric_heat_capacity_MJ_per_m3_K": 2.86, "heat_carriers": {"median_free_path_nm": 32, "median_speed_km_per_s": 3.0, "median_lifetime_ps": 8.6, "percent_of_heat_capacity_that_carries_half_the_heat": 1.1}, "frequency_below_which_heat_is_carried_cm-1": {"50%": 79, "90%": 180}, "percent_of_heat_by_frequency_cm-1": {"0 to 50": 25, "50 to 75": 21, "75 to 100": 18, "100 to 125": 10, "125 to 150": 8, "150 to 175": 7, "175 to 200": 5, "200 to 225": 4, "over 225": 2}, "percent_of_heat_by_branch": {"1": 16, "2": 20, "3": 29, "4": 6, "5": 4, "6": 3, "7 to 36": 22}, "modes_that_carry_the_most_heat": [{"branch": 3, "at": "q = (0, 0, 1/7)", "equivalent_wavevectors": 2, "frequency_cm-1": 44, "speed_km_per_s": 6.7, "lifetime_ps": 56, "percent_of_heat": 4.0}, {"branch": 3, "at": "q = (1/9, 1/11, 1/7)", "equivalent_wavevectors": 8, "frequency_cm-1": 79, "speed_km_per_s": 6.0, "lifetime_ps": 17, "percent_of_heat": 3.4}, {"branch": 3, "at": "q = (0, 1/11, 0)", "equivalent_wavevectors": 2, "frequency_cm-1": 50, "speed_km_per_s": 6.3, "lifetime_ps": 39, "percent_of_heat": 3.2}, {"branch": 3, "at": "q = (0, 1/11, 1/7)", "equivalent_wavevectors": 4, "frequency_cm-1": 68, "speed_km_per_s": 6.5, "lifetime_ps": 22, "percent_of_heat": 3.0}, {"branch": 3, "at": "q = (1/9, 1/11, 0)", "equivalent_wavevectors": 4, "frequency_cm-1": 68, "speed_km_per_s": 6.2, "lifetime_ps": 23, "percent_of_heat": 2.9}, {"branch": 3, "at": "q = (1/9, 0, 0)", "equivalent_wavevectors": 2, "frequency_cm-1": 42, "speed_km_per_s": 5.7, "lifetime_ps": 36, "percent_of_heat": 2.2}, {"branch": 3, "at": "q = (1/9, 0, 1/7)", "equivalent_wavevectors": 4, "frequency_cm-1": 60, "speed_km_per_s": 6.0, "lifetime_ps": 18, "percent_of_heat": 2.0}, {"branch": 2, "at": "q = (1/9, 0, 1/7)", "equivalent_wavevectors": 4, "frequency_cm-1": 35, "speed_km_per_s": 3.6, "lifetime_ps": 37, "percent_of_heat": 1.5}], "heat_capacity_weighted_anharmonic_linewidth_percent_of_frequency": 1.2, "cubic_forces_at_classical_thermal_displacements_percent_of_harmonic": 15, "four_phonon_percent_of_heat_carrying_phonons_scattering": 5, "tunnelling_percent_of_conductivity": 3}, "structure": {"cell": {"a": 5.262, "b": 4.004, "c": 7.395}, "sites": [["Ru", "4c", 0.0142, 0.25, 0.2124], ["Ru", "4c", 0.1671, 0.25, 0.5651], ["Si", "4c", 0.2001, 0.25, 0.9022]], "relaxed_in": "r²SCAN", "starting_structure": "a calculated one from the Materials Project"}, "ground_state": {"method": "r²SCAN", "program": "dft", "energy_above_hull_meV_per_atom": 39, "magnetic_order": "none"}, "notes_on_the_results": {"notes": ["The conductivity would be 5% higher without four-phonon scattering, and unchanged in the relaxation-time approximation.", "Our own correction for the longest sound waves, which phono3py's mesh samples poorly, gives 12% of the conductivity.", "A separate calculation of its harmonic spectrum, by frozen waves, found no imaginary mode at its own wavevectors."]}, "run_times": {"this_property": ["Drawing of randomly displaced supercells: 2 s on 4 vCPUs (AMD EPYC).", "r²SCAN single point, 122 runs: from 16 s (36 atoms, 36 k-points) to 80 s (60 atoms, 4×4×4 k-mesh) on 16 vCPUs (AMD EPYC), summing to 67 min.", "phono3py and FourPhonon, phonon Boltzmann transport with three-phonon scattering and randomly sampled four-phonon processes, after a fit of force constants to given forces (12 atoms, 693 three-phonon q-points): 2.9 min on 16 vCPUs (AMD EPYC).", "Together these used 19 vCPU-hours."]}}